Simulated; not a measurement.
{"formula": "Ta3Pd2", "space_group": "I4/mmm", "property": "plasma frequency and Fermi velocity", "method": {"name": "r²SCAN", "program": "The DFT code and BoltzTraP2 26.3.1", "known_error": "In our tests on 28 metals, its plasma frequencies missed the measured ones by 13% in the median and were mostly too high, most of all in the magnets Fe and FeSn, at 1.7 and 2.6 times the measured."}, "notes": ["BoltzTraP2 interpolated the bands from 1425 irreducible k-points. The sums over the Fermi surface are at 300 K, without spin–orbit coupling. The plasma frequency is Drude's, unscreened. All electrons are taken to have one mean free path λ, which isn't calculated. Correlations that make electrons heavier are left out."], "structure": {"cell": {"a": 3.279, "c": 15.525}, "sites": [["Ta", "2a", 0, 0, 0], ["Ta", "4e", 0, 0, 0.3923], ["Pd", "4e", 0, 0, 0.1984]], "relaxed_in": "r²SCAN", "starting_structure": "a calculated one from the Open Quantum Materials Database"}, "values": {"plasma_frequency_eV": 5.03, "rms_fermi_velocity_1e5_m_per_s": 4.86, "resistivity_times_mean_free_path_1e-16_ohm_m2": 10.3, "lowest_plasma_frequency_eV": 3.34, "highest_plasma_frequency_eV": 5.69, "resistivity_times_mean_free_path_along_best_axis_1e-16_ohm_m2": 8.07, "resistivity_times_mean_free_path_along_worst_axis_1e-16_ohm_m2": 22.8}, "ground_state": {"method": "r²SCAN", "program": "dft", "energy_above_hull_meV_per_atom": 2, "magnetic_order": "none"}, "notes_on_the_results": {"notes": ["The plasma frequency is 5.69 eV in the ab plane and 3.34 along c, with a root mean square of 5.03.", "The resistivity times λ is 8.07 × 10⁻¹⁶ Ω m² in the ab plane and 22.8 along c, with a harmonic mean of 10.3."]}, "run_times": {"this_property": ["r²SCAN single point with band energies, 5 runs (5 atoms, 576 k-points): from 8 s (bands at 87 k-points) to 16 s (bands at 320 k-points) on 4 vCPUs (AMD EPYC), summing to 65 s.", "r²SCAN single point with band energies, 2 runs (5 atoms, 576 k-points): 5 s (bands at 528 k-points) and 10 s (bands at 1,425 k-points) on 16 vCPUs (AMD EPYC).", "BoltzTraP2, band interpolation and Boltzmann transport, 4 runs (5 atoms): from 4 s (4 bands, 87 irreducible k-points) to 13 s (5 bands, 1,425 irreducible k-points) on 4 vCPUs (Intel Xeon), summing to 27 s.", "Together these used 10 vCPU-minutes."]}}